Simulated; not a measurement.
{"subject": "Diffusion of one Mn adatom on Ta(100)", "series": ["Adatoms on Ta(100), in which the adatom changes", "Mn adatoms on metals' bcc (100) faces, in which the substrate's metal changes"], "substrate": "The cell has Ta₉₆ and one adatom, in 13.18 × 13.18 Å at 90°, and is 23.7 Å high. It was cut from the bcc crystal (a = 3.294 Å in r²SCAN+rVV10), and its lowest 32 atoms are held. The clean slab was relaxed in each semilocal method, also from one random shake, which found nothing lower by over 0.02 eV. No other reconstruction was tried, whatever the real face does.", "method": {"r²SCAN+rVV10": "Plane-wave PAW in the DFT code, with a cutoff of 510 eV (the middle of a smooth one), 3 × 3 k-points centred on Γ, Gaussian smearing of 0.15 eV extrapolated to zero, and a dipole correction. Spin is collinear, with a free moment. Each site and saddle is converged to 0.03 eV/Å on DFT's own forces, and each saddle's DFT curvature along its path is negative or nearly zero, unless a doubt says otherwise. Forces had an SCF tolerance of 1e-6 eV an atom, which is looser than the default. Each energy had the default, and the program's search for lower electronic states.", "PBEsol": "Converged in the same way at its own lattice constant (-0.4%), with a cutoff of 420 eV. r²SCAN+rVV10's points didn't give its barriers, so it had a search of its own, from those paths.", "RPBE": "Converged in the same way at its own lattice constant (+1.4%), with a cutoff of 420 eV. r²SCAN+rVV10's points didn't give its barriers, so it had a search of its own, from those paths.", "search": "The learned potential PET-OMat-S v1.0.0, corrected to this case's 23 r²SCAN+rVV10 points, proposed the structures. From 5 unlike places it found 2 sites and traced 1 path between sites, and 2 exchanges with one surface atom, of which DFT followed the lowest if it came within about 0.6 eV of the hops. Every energy here is DFT's, but which sites a saddle joins, and the stability of each point in other directions, rest on that corrected potential. An exchange that DFT didn't follow can still end far below the adatom's lowest site.", "left_out": "The energies have no zero-point or thermal part, and no spin–orbit coupling. The cell is neutral, and the surface has no defects but those named."}, "known_errors": ["Against 87 measured barriers on flat faces, mostly of metals, r²SCAN+rVV10's median error is 26% (0.08 eV), more often too high than too low, which misses our mark of 20%. Between cases that share an adatom or a substrate and differ by over 0.1 eV, it has the right order in 169 of 186 pairs, with a mean error of 47% of the mean difference. The measurements have errors too, and those of different laboratories sometimes differ severalfold. On the 67 that all three have, the median errors are 25% in r²SCAN+rVV10, 26% in PBEsol and 19% in RPBE.", "Against 26 measured adsorption energies of metal atoms, nearly all on metals, r²SCAN+rVV10's median error is 26% (0.53 eV; always guessing the measured median gives 15%), and it binds too strongly in 21. That misses our mark of 10%.", "A harder search from other starts, begun on another potential, was made for 24 random cases of this sort. It changed none of 31 barriers by over 0.03 eV, and 2 more had a value in only one of the searches. Rearranged structures are only met by chance, and it met one over 0.1 eV below the usual search's lowest in 1 of those cases. In one its lowest site was 1.6 eV (20%) higher.", "In 15 random cases on flat metals, two more layers with a finer k-mesh and more vacuum changed barriers by a mean of 0.01 eV (2% of their mean size) and at most 0.03 eV, and adsorption energies by a mean of 0.04 eV (1% or less of their mean size) and at most 0.14 eV. In 1 case the larger cell gave no barrier. In one more the two cells' lowest sites were unlike structures, 2.8 eV apart.", "In 11 random cases on flat metals, a wider cell changed barriers by a mean of 0.01 eV (3% of their mean size) and at most 0.07 eV, and adsorption energies by a mean of 0.04 eV (1% of their mean size) and at most 0.11 eV. In one more the two cells' lowest sites were unlike structures, 1.1 eV apart."], "meanings": "An adsorption energy is from the clean slab and the free atom, and is negative where the atom binds. A barrier for hopping is the highest saddle on the lowest route that was found from the adatom's lowest site to a copy of it, less that site's energy. A structure counts as rearranged, and not as a site, if an atom of the slab has left its place, or if the adatom lies over 2 Å below where it would touch the slab from above (by covalent radii).", "energies_eV": {"barrier for hopping, in the easiest direction": {"r²SCAN+rVV10": 1.099, "PBEsol": 1.238, "RPBE": 1.072}, "adsorption energy": {"r²SCAN+rVV10": -3.351, "PBEsol": -4.5, "RPBE": -3.169}}, "agreement_between_methods": ["The barrier for hopping spans 0.166 eV among these 3 methods, or 15% of their mean size.", "The adsorption energy spans 1.331 eV among these 3 methods, or 36% of their mean size.", "They agree on the sign of each energy that more than one of them gives."], "rates_per_second": {"about": "At 25, 100, 250 and 400 °C, for crossing one copy of that saddle from the site that its barrier counts from, by transition-state theory with no tunnelling or recrossing. Every method takes r²SCAN+rVV10's prefactors, which treat the adatom alone, on a held slab, as a quantum harmonic oscillator. The prefactors haven't been checked against measurements, and an error of 0.1 eV in a barrier changes a rate 49-fold at 25 °C and 5.6-fold at 400 °C.", "hopping, in the easiest direction": {"prefactor": "2.9e12, 3.0e12, 3.0e12, 3.0e12 (from vibrations of 4.2, 4.2 and 4.4 THz at the site, and 3.9 and 6.9 THz across the saddle)", "r²SCAN+rVV10": "7.8e-7, 4.2e-3, 7.6e1, 1.8e4", "PBEsol": "3.5e-9, 5.6e-5, 3.5e0, 1.6e3", "RPBE": "2.2e-6, 9.8e-3, 1.4e2, 2.8e4", "fastest_over_slowest": "6.4e2, 1.7e2, 40, 17"}}, "routes_in_r²SCAN+rVV10": {"barrier for hopping, in the easiest direction": "Routes of this height span the whole plane. On the corrected potential one of them has 1 move, of 3.3 Å, and advances by (3.3, 0.0) Å."}, "sites_and_saddles_in_r²SCAN+rVV10": {"lowest site": {"place": "a fourfold hollow", "nearest_neighbours_A": "4 Ta at 2.73, 1 Ta at 3.13", "height_over_the_clean_slab's_outermost_atom_A": 1.62, "most_displaced_atom_of_the_slab": "Ta, by 0.11 Å", "adatom's_Bader_charge_e": -0.32, "adatom's_Hirshfeld_moment_muB": 3.78, "cell's_moment_muB": 2.55, "change_in_the_work_function_eV": 0.01, "atoms_around_the_adatom_A": "Mn 0.00 0.00 0.00; Ta 1.59 -1.59 -1.54; Ta -1.59 -1.59 -1.54; Ta 1.59 1.59 -1.54; Ta -1.59 1.59 -1.54; Ta 0.00 0.00 -3.13"}, "saddle of the hop": {"energy_over_the_lowest_site_eV": 1.099, "place": "a bridge", "nearest_neighbours_A": "2 Ta at 2.34", "height_over_the_clean_slab's_outermost_atom_A": 1.13, "most_displaced_atom_of_the_slab": "Ta, by 0.51 Å", "adatom's_Bader_charge_e": -0.24, "adatom's_Hirshfeld_moment_muB": 3.4, "cell's_moment_muB": 2.82, "change_in_the_work_function_eV": 0.13, "adatom's_rough_share_of_the_motion_along_the_path": 0.9, "atoms_around_the_adatom_A": "Mn 0.00 0.00 0.00; Ta -2.13 0.01 -0.98; Ta 2.13 0.01 -0.98; Ta 0.00 -1.54 -2.48; Ta 0.00 1.57 -2.48; Ta 1.67 -3.17 -1.11; Ta -1.67 -3.17 -1.11; Ta 1.67 3.20 -1.11; Ta -1.67 3.20 -1.11"}}, "in_the_other_searches": {"PBEsol": {"lowest site": {"place": "a fourfold hollow", "nearest_neighbours_A": "1 Ta at 2.44, 3 Ta at 2.45, 1 Ta at 2.91", "size_of_the_adatom's_moment_muB": 0.0}, "saddle of the easiest hop": {"place": "0.7 Å from a bridge", "nearest_neighbours_A": "2 Ta at 2.26, 1 Ta at 2.54", "size_of_the_adatom's_moment_muB": 1.48}}, "RPBE": {"lowest site": {"place": "a fourfold hollow", "nearest_neighbours_A": "3 Ta at 2.49, 1 Ta at 2.50, 1 Ta at 2.97", "size_of_the_adatom's_moment_muB": 0.0}, "saddle of the easiest hop": {"place": "0.6 Å from a bridge", "nearest_neighbours_A": "2 Ta at 2.36, 1 Ta at 2.72", "size_of_the_adatom's_moment_muB": 2.68}}}, "clean_surface": {"work_function_eV": {"r²SCAN+rVV10": 3.9, "PBEsol": 3.87, "RPBE": 3.62}, "top_layer's_d_band_centre_from_the_Fermi_level_eV": {"r²SCAN+rVV10": {"Ta": 0.92}}}, "free_atom": {"moment_muB": {"r²SCAN+rVV10": 5.0, "PBEsol": 5.0, "RPBE": 5.0}}, "notes_on_the_results": {"doubts": ["The methods give the adatom unlike spins at its lowest site, with 3.8 μB in r²SCAN+rVV10, 0.0 μB in PBEsol and 0.0 μB in RPBE."]}, "run_times": ["r²SCAN+rVV10 relaxation of a bulk metal in the DFT code (1 atoms): 12 s on 8 vCPUs (AMD EPYC).", "r²SCAN+rVV10 relaxation of a clean slab (96 atoms): 1,426 s on 16 vCPUs (AMD EPYC).", "search for sites and paths on the learned potential PET-OMat-S v1.0.0 (97 atoms): 135 s on 8 vCPUs (AMD EPYC).", "r²SCAN+rVV10 single points that steer the search in the DFT code, 3 runs (97 atoms): 31 to 35 s each on one H100.", "search for sites and paths on the learned potential PET-OMat-S v1.0.0, corrected to the DFT points so far, 7 runs (97 atoms): 111 to 405 s each on 8 vCPUs (AMD EPYC, Intel Xeon).", "r²SCAN+rVV10 points that settle a minimum, and its search for lower states, in the DFT code (97 atoms): 162 s on one H100.", "r²SCAN+rVV10 points that settle a saddle, and its search for lower states, in the DFT code (97 atoms): 183 s on one H100.", "r²SCAN+rVV10 single point of a clean slab, with the search for lower states, in the DFT code (96 atoms): 67 s on one H100.", "r²SCAN+rVV10 states of a free atom in the DFT code (1 atoms): 39 s on 8 vCPUs (AMD EPYC).", "r²SCAN+rVV10 single points for the adatom's vibrations in the DFT code, 2 runs (97 atoms): 74 to 88 s each on one H100.", "PBEsol relaxation of a bulk metal in the DFT code (1 atoms): 8 s on 8 vCPUs (AMD EPYC).", "PBEsol relaxation of a clean slab, 2 runs (96 atoms): 50 to 502 s each on 16 vCPUs (AMD EPYC).", "PBEsol single point of a clean slab, with the search for lower states, in the DFT code (96 atoms): 601 s on 16 vCPUs (AMD EPYC).", "PBEsol states of a free atom in the DFT code (1 atoms): 10 s on 8 vCPUs (AMD EPYC).", "PBEsol points that settle a minimum, and its search for lower states, in the DFT code, 2 runs (97 atoms): 59 to 126 s each on one H100.", "PBEsol points that settle a saddle, and its search for lower states, in the DFT code (97 atoms): 183 s on one H100.", "PBEsol single points that steer the search in the DFT code (97 atoms): 30 s on one H100.", "RPBE relaxation of a bulk metal in the DFT code (1 atoms): 9 s on 8 vCPUs (AMD EPYC).", "RPBE relaxation of a clean slab, 2 runs (96 atoms): 108 to 612 s each on 16 vCPUs (AMD EPYC, Intel Xeon).", "RPBE single point of a clean slab, with the search for lower states, in the DFT code (96 atoms): 774 s on 16 vCPUs (Intel Xeon).", "RPBE states of a free atom in the DFT code (1 atoms): 13 s on 8 vCPUs (AMD EPYC).", "RPBE points that settle a minimum, and its search for lower states, in the DFT code, 2 runs (97 atoms): 62 to 96 s each on one H100.", "RPBE points that settle a saddle, and its search for lower states, in the DFT code (97 atoms): 248 s on one H100.", "RPBE single points that steer the search in the DFT code (97 atoms): 14 s on one H100."]}